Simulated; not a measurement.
{"formula": "AgAuF5", "space_group": "C2/c", "property": "relaxed structure and formation energy", "method": {"name": "r²SCAN+rVV10", "program": "our DFT code", "known_error": "On layered crystals in our tests, it missed measured formation enthalpies by 0.08 eV per atom and volumes by 1.9% on average; but in 131 F-rich crystals, r²SCAN+rVV10, mostly without a U, made every volume smaller than the measured one, by 6% on average. Its competing phases and elements may have used any of our builds. Put on one zero, their energies agreed within 0.13 meV per atom in nine of ten, but about one magnetic run in fifty ended in another state."}, "notes": ["DFT took every step of the relaxation. No distortion of lower symmetry was looked for, except any that an order of spins or orbitals brings, so the crystal may be unstable against one.", "The values with spin–orbit coupling rest on a further run, with no atom moved and the spins started along c. All the others leave it out. In our tests on six compounds, our DFT code and VASP differed by 0.01 eV per atom on average in the coupling's effect on the formation energy.", "The hull is built from a list of measured and predicted phases of these elements, in the same method. Most of those were relaxed by a learned potential and then loosely by DFT, which in a few left the potential's cell as it was.", "In our tests the cohesive energies of 22 transition metals missed by 0.4 eV per atom on average, and a compound carries its elements' errors in proportion.", "A label such as F1 counts that element's sites, in the structure's order.", "The formation energy is relative to fcc Ag, fcc Au and F₂ molecules.", "Its gap is called direct or indirect in the zone of the magnetic cell, which is twice as large as the crystal's primitive cell and folds its bands.", "Without a U, the gap in r²SCAN+rVV10 of a compound with moments on an open d shell can be several times too narrow.", "r²SCAN+rVV10 can choose the wrong magnetic order, or give one to a crystal that really has none."], "caution": "Some of these results are doubtful; see the notes after them.", "structure": {"cell": {"a": 6.434, "b": 7.357, "c": 7.851, "beta": 90.61}, "sites": [["Ag", "4a", 0, 0, 0], ["Au", "4e", 0, 0.4303, 0.25], ["F", "4e", 0, 0.9179, 0.25], ["F", "8f", 0.1362, 0.2423, 0.3814], ["F", "8f", 0.1432, 0.395, 0.8935]], "relaxed_in": "r²SCAN+rVV10", "before_relaxation": {"source": "a calculated one from the Alexandria database", "space_group": "C2/c", "cell": {"a": 7.253, "b": 8.268, "c": 7.718, "beta": 94.23}, "sites": [["Ag", "4a", 0, 0, 0], ["Au", "4e", 0, 0.3894, 0.25], ["F", "4e", 0, 0.9049, 0.25], ["F", "8f", 0.1291, 0.2139, 0.3842], ["F", "8f", 0.1416, 0.4467, 0.8871]]}}, "values": {"formation_energy_eV_per_atom": -1.235, "energy_above_hull_meV_per_atom": 37, "cohesive_energy_eV_per_atom": 2.87, "band_gap_eV": 0.75, "gap_is_direct": false, "least_direct_gap_eV": 0.82, "density_g_per_cm3": 7.15, "volume_Å3_per_atom": 13.27, "magnetic_order": "antiferromagnetic", "kind_of_order_is_decided_in_this_method": true, "net_moment_μB_per_formula_unit": 0.0, "formation_energy_with_spin_orbit_eV_per_atom": -1.253, "band_gap_with_spin_orbit_eV": 0.71, "dimensions_of_bonding": 3, "is_polar": false, "nearest_neighbours_Å": {"Au–F": 1.93, "Ag–F": 2.05}, "neighbours": {"Ag": "6 F (2 at 2.05, 2 at 2.20 and 2 at 2.55 Å) [AgF₆ octahedron, uneven bonds, angles 78 to 102°]", "Au": "4 F (2 at 1.93 and 2 at 1.94 Å) [AuF₄ square, angles 87 to 97°]", "F1": "2 Ag at 2.05 Å (146° apart)", "F2": "1 Au at 1.93 Å and 1 Ag at 2.20 Å (Au–F–Ag 129°)", "F3": "1 Au at 1.94 Å and 1 Ag at 2.55 Å (Au–F–Ag 114°)"}, "shortest_distances_of_other_pairs_Å": {"Ag–Au": 3.72, "Ag–Ag": 3.93}, "lowest_mixture_of_other_formulas": [{"formula": "AgAu2F8", "space_group": "P2_1/c", "share_of_atoms": 0.786, "formation_energy_eV_per_atom": -1.253, "structure_is_from": "the Materials Project"}, {"formula": "AgF2", "space_group": "Pbca", "share_of_atoms": 0.214, "formation_energy_eV_per_atom": -1.343, "structure_is_from": "the Materials Project"}], "energy_above_that_mixture_meV_per_atom": 37}, "notes_on_the_results": {"notes": ["Through its 6 F, Ag shares corners with 2 Ag (Ag–F–Ag 146°) and 4 Au. Through its 4 F, Au shares corners with 4 Ag.", "Started from a learned potential's guess instead, DFT relaxes the crystal into another form, which isn't clearly lower.", "Another structure of this formula, one built by analogy with a form of CuAuF₅, in space group P-1, lies 30 meV per atom below the crystal. That structure has a formation energy of −1.265 eV per atom and 14.7 Å³ per atom, and is listed with 7 atoms in its primitive cell. On its own mesh of k-points, that structure's gap is 0.7 eV in r²SCAN+rVV10 (a full calculation may find another magnetic order, and a gap that differs by about 1 eV)."]}, "run_times": {"relaxation_and_ground_state": ["The learned potential PET-MAD, first guess at the structure, which DFT may not use (14 atoms): 15 s on 4 vCPUs (AMD EPYC).", "Our DFT code, r²SCAN+rVV10 single point, 6 runs (14 atoms): from 10 s (100 k-points, light settings) to 16 s (63 k-points, spin-polarised) on 4 vCPUs (AMD EPYC), summing to 76 s.", "Our DFT code, r²SCAN+rVV10 single point, 39 runs (spin-polarised): from 6 s (14 atoms, 100 k-points, light settings) to 53 s (56 atoms, 36 k-points, light settings) on 16 vCPUs (AMD EPYC), summing to 10 min.", "Our DFT code, r²SCAN+rVV10 relaxation, 19 runs (spin-polarised): from 8 s (14 atoms, 63 k-points, 2 steps) to 1.9 min (28 atoms, 256 k-points, 6 steps) on 16 vCPUs (AMD EPYC), summing to 12 min.", "Our DFT code, r²SCAN+rVV10 single point with band energies, 3 runs (28 atoms, spin-polarised): from 16 s (36 k-points, bands at 14 k-points) to 70 s (120 k-points, bands at 130 k-points) on 16 vCPUs (AMD EPYC), summing to 2.0 min.", "Our DFT code, r²SCAN+rVV10+SOC single point with band energies (28 atoms, 36 k-points, bands at 14 k-points): 42 s on 16 vCPUs (AMD EPYC).", "Together these used 6.7 vCPU-hours."]}}